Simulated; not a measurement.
{"formula": "AgTi2Se4", "space_group": "P2/m", "property": "magnetic ground state among collinear orders", "method": {"name": "r²SCAN", "program": "dft", "known_error": "On metals with no moment on V to Ni or in an f shell in our tests, it told rightly whether a magnet has a net moment or is an antiferromagnet in 4 of 7, gave moments to 7 of 18 that have no magnetic order, and made weak magnets' moments several times too large. Its competing phases and elements may have used any of our builds. Put on one zero, their energies agreed within 0.13 meV per atom in nine of ten, but about one magnetic run in fifty ended in another state."}, "notes": ["The moments are spins alone, and a site's is that within a sphere whose radius is about 0.4 of its atom's shortest bond.", "A label such as Ti1 counts that element's sites, in the structure's order.", "Without a U, r²SCAN can turn an insulating sulfide or selenide with moments into a metal, as r²SCAN did GaV₄S₈ in our tests, though most such metals had no gap in HSE06 either."], "caution": "Some of these results are doubtful; see the notes after them.", "values": {"magnetic_order": "antiferromagnetic", "kind_of_order_is_decided_in_this_method": false, "net_moment_μB_per_formula_unit": 0.0, "site_moments_μB": {"Ti1": [0.48, -0.48], "Ti2": [0.38, -0.38], "Se1": [0.03, -0.03], "Se2": [0.03, -0.03]}, "list_of_orders": [{"order": "the ground state's order (spins opposed in none of the Ti1–Ti1 pairs at 3.65 Å, none at 6.28 Å, all at 6.70 Å and all of the Ti2–Ti2 pairs at 6.70 Å)", "energy_meV_per_magnetic_atom": -1.3}, {"order": "parallel spins", "energy_meV_per_magnetic_atom": 0}, {"order": "spins opposed in all of the Ti1–Ti1 pairs at 3.65 Å, all at 6.28 Å and all at 6.70 Å (0.3 μB on only half of the Ti)", "energy_meV_per_magnetic_atom": 8.5}]}, "structure": {"cell": {"a": 6.283, "b": 3.646, "c": 6.702, "beta": 91.49}, "sites": [["Ag", "1a", 0, 0, 0], ["Ti", "1c", 0, 0, 0.5], ["Ti", "1h", 0.5, 0.5, 0.5], ["Se", "2m", 0.3323, 0, 0.276], ["Se", "2n", 0.1764, 0.5, 0.7266]], "relaxed_in": "r²SCAN", "starting_structure": "a calculated one from the Alexandria database"}, "ground_state": {"method": "r²SCAN", "program": "dft", "energy_above_hull_meV_per_atom": 44}, "notes_on_the_results": {"notes": ["By their coarse meshes of k-points, the list's energies can be several meV off.", "The magnetic order is undecided, since the lowest states are too close to rank with confidence. One of them has a net moment of 1.0 μB per formula unit, and the values are for another. Spins are parallel out to 6.31 Å, and opposed in all of the Ti1–Ti1 pairs at 6.70 Å and in all of the Ti2–Ti2 pairs at 6.70 Å. The spins form alternating (001) layers, 6.7 Å apart. DFT often gives a metal weak moments that the real one lacks, so this one's may not be real.", "This is the lowest state found from 14 collinear starts. The list's distances and energies, per Ti, are from rougher runs with fewer k-points, on the structure relaxed from parallel spins. With the full k-points, and relaxed only where that promised a gain, this state lies 1.1 meV per Ti below parallel spins. Relaxing this order promised next to no gain, so its structure is the one to which the parallel start relaxed. The list leaves out further states, from +9.0 up."]}}